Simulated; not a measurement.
{"what": "the F 1s, Hf 4f and Se 3d XPS lines at a defect", "defect": "a dangling bond on O, backed by two Hf", "passivant": "F in place of the O", "place": "1.5 Å into the amorphous HfO₂ from interface 1, monolayer WSe₂ under amorphous HfO₂", "stack": "amorphous HfO₂ on monolayer WSe₂", "series": ["XPS lines: F in place of the O on the dangling bonds in a stack of amorphous HfO₂ on monolayer WSe₂"], "model": "The clean cell has 210 atoms and is 13.2 × 11.4 Å in the plane. It repeats 6 Å of monolayer WSe₂ and 14 Å of amorphous HfO₂, with no vacuum. The periodic stack alternates unstrained monolayer WSe₂ with amorphous HfO₂, whose outermost O atoms are 12 Å apart, across van der Waals gaps. Two Se atoms have weak bonds, of 3.2 and 3.3 Å, to exposed Hf. The oxide's faces have 2.7 hydroxyl groups per nm². The oxide was melted and quenched alone, between flat walls, on the learned potential NEP89, and then annealed on the learned potential PET-MAD, while a restraint kept the film from polarising along the normal. This one was chosen from 8 that r²SCAN+rVV10 relaxed, by their energies, gaps, built-in fields and odd coordinations. r²SCAN+rVV10 aged it by keeping whichever of 126 local disturbances lowered it, and relaxed its atoms and its period. It is one model of many possible local structures.", "method": "XPS binding energies by ΔSCF in VASP 6.6.1, with plane waves to 420 eV and PAW potentials, in the screened hybrid HSE06, the meta-GGA r²SCAN and the GGA PBEsol, each self-consistent. A binding energy is the total energy with one core electron taken from one atom, less the ground state's, with the atoms held. The valence electrons relax about the hole. The hole is spherical and has no spin, and the other core electrons are frozen, so there are no multiplets, spin–orbit splittings, satellites or widths. The structures were relaxed beforehand in our DFT code's HSE06 with D3(BJ). The runs have the one k-point (¼, ¼, ¼). The electron leaves the cell, and the hole's periodic images are removed by this study's own solution of Komsa and Pasquarello's model, with the layers' calculated optical permittivities. That leaves a lone hole at its nearest interface, with the thick layer on each side going on for ever, and with any layer of under 8.5 Å between them as it is. No layer has free carriers. That model has 0.9 Å of vacuum on each side of the monolayer, which best fitted the calculated potential about holes in such stacks. The defect has the lowest form that a search found near its site, from starts that were built by rule or proposed by learned potentials. It's named as it was built, and its bonds show what it became. Only a few of the added and near atoms have a hole. Most near ones were picked for a bond to an added atom or for the largest change of their potential in our DFT code, so they aren't typical. Each charge has the spin that a search for lower electronic states found in our DFT code, and keeps it with the hole. Of the charges that stayed at the defect, those given are up to three that HSE06 has lowest as the Fermi level crosses the gap of monolayer WSe₂, with the one at its top, and the neutral one of a bare O vacancy. None under −4 was tried, and those over +4 only for some impurities and added protons. The defect's own images are removed by that model too, with static permittivities, and its cell is lined up with the clean stack at the far atoms. The PAW files are F, H, Hf_sv_GW, O, Se_GW and W_sv_GW. VASP's warning from BRMIX comes once, as a charged cell's run starts from neutral atoms' densities, and is harmless there. Where mixing didn't settle, a run went on by direct minimisation, and any error from FEXCP is that first try's.", "known_errors": "Against measurements, this study's HSE06 values (r²SCAN's at metals) were off on average by 0.32 eV (28.4%) in 55 shifts of atoms at interfaces or defects (with the right sign in 50 of the 51 of 0.3 eV or more), 0.33 eV (12.1%) in 16 shifts between layers (with the right sign in 16 of the 16 of 0.3 eV or more) and 0.42 eV (42% of a typical shift of 1 eV) in 38 lines counted from another element's or from a metal's Fermi level. Our marks are 25% with nine right signs in ten for each of the first two groups, and 0.5 eV for the third. By those, the first misses. Without GeO₂'s values, whose miss led us to change Ge's PAW file, the first group was 0.29 eV (26.6%) off, and the first misses. 49 more measured values have no calculated one. A measured peak's assignment to a bonding is itself often inferred, and some were measured on another shell, as Ga's and Ge's 3d. As a test of the frozen core, HSE06's shifts between gas molecules were set against all-electron ΔSCF in PySCF: F 1s was, on average over 9 shifts, 0.05 eV (3%) off, mostly too large; Hf 4f was, on average over 3 shifts, 0.29 eV (21%) too large; Se 3d was, in one shift, 0.06 eV (2%) too small. In r²SCAN, a cell of twice the area moved six shifts in three clean stacks by up to 0.04 eV (4% of a shift of 1 eV), and a 4 × 4 mesh of k-points by up to 0.01. A shift between two layers includes this model's interface dipole. Its error can only be judged from the band offsets, which have the functional's own error too. Over this study's defects the size checks average 0.02, 0.03 and 0.07 eV at charges 0, ±1 and ±2 (about 9, 3 and 6% of the initial-state changes), though far-reaching forms have none. At ±3 and ±4, where few have one, the correction for the defect's images averages 0.4 eV (25%). No higher charge has one, so those are the least sure. ", "conventions": "A shift is positive where the binding energy is higher, and counts from a layer's mean line in the clean stack: Hf 4f from that of the amorphous HfO₂ and Se 3d from that of the monolayer WSe₂. A mean line is that of the layer's regular inner atoms, with their mean initial state and the mean screening of up to three of them. A shift's initial-state part is that of the core's Kohn–Sham level in the ground state, and its final-state part is the rest, which comes from how the hole is screened. Each binding energy is calculated as a difference from the same line in a gas, and put on an absolute scale by the measured F 1s at 694.23 eV in HF (as given in Huang, J. Chem. Theory Comput., 20, 7990, 2024). A shift uses no measured value. The valence edge of monolayer WSe₂ is the lone sheet's, at the layer's middle in the clean stack, in each functional's own bands, and a crystal's includes spin–orbit coupling. Its distance from this cell's last filled level is our DFT code's, with r²SCAN's for PBEsol. A measurement from the Fermi level is higher by that level's height over the edge. An IAO charge is an atom's charge in our DFT code's intrinsic atomic orbitals, in HSE06, without the hole. Atoms keep their numbers in the clean stack. A depth counts from the plane that divides two layers, which an interface's own atoms can lie on either side of. Interface 1 is monolayer WSe₂ under amorphous HfO₂. Interface 2 is monolayer WSe₂ over amorphous HfO₂. Added atoms follow the last. A change is an atom's binding energy with the defect, less its own in the clean stack. Places in Å count from the defect's centre, with z across the layers.", "mean_lines_of_the_clean_stack": [{"line": "Se 3d", "layer": "monolayer WSe₂", "inner_atoms": 30, "of_which_a_hole_counts_in_the_mean": 1, "shift_eV": "the zero", "Se 3d binding energy from the valence edge of monolayer WSe₂, less that of gaseous H₂Se from the vacuum, eV": {"HSE06": -8.44, "r²SCAN": -8.36, "PBEsol": -8.11}, "standard_deviation_of_their_initial_state_shifts_in_PBEsol_eV": 0.1, "slope_of_the_layer's_initial_state_shifts_along_z_in_PBEsol_eV_per_nm": 0.05, "part of the line that is screening by the other layers, in the continuum model, eV": 0.13}, {"line": "Hf 4f", "layer": "amorphous HfO₂", "inner_atoms": 29, "of_which_a_hole_counts_in_the_mean": 3, "shift_eV": "the zero", "Hf 4f binding energy from the valence edge of monolayer WSe₂, less that of gaseous HfF₄ from the vacuum, eV": {"HSE06": -9.31, "r²SCAN": -9.08, "PBEsol": -8.93}, "standard_deviation_of_their_initial_state_shifts_in_PBEsol_eV": 0.28, "slope_of_the_layer's_initial_state_shifts_along_z_in_PBEsol_eV_per_nm": -0.06, "part of the line that is screening by the other layers, in the continuum model, eV": 0.0}], "the_same_atoms_in_the_clean_stack": [{"atom": "Hf64", "place": "3.0 Å into the amorphous HfO₂ from interface 1", "bonds_angstrom": {"O188": 2.09, "O162": 2.108, "O101": 2.156, "O141": 2.168, "O193": 2.171, "O159": 2.178, "O109": 2.369}, "iao_charge": 1.61, "Hf 4f shift, eV": {"HSE06": 0.69, "r²SCAN": 0.66, "PBEsol": 0.61}, "parts_of_PBEsol's_shift_eV": {"initial_state": 0.64, "final_state": -0.03}}, {"atom": "Hf63", "place": "2.2 Å into the amorphous HfO₂ from interface 1", "bonds_angstrom": {"O150": 1.992, "O143": 2.079, "O188": 2.136, "O194": 2.197, "O136": 2.207, "O101": 2.229, "O165": 2.26}, "iao_charge": 1.57, "Hf 4f shift, eV": {"HSE06": 0.06, "r²SCAN": 0.06, "PBEsol": 0.06}, "parts_of_PBEsol's_shift_eV": {"initial_state": 0.1, "final_state": -0.04}}, {"atom": "Se24", "place": "1.7 Å into the monolayer WSe₂ from interface 1", "bonds_angstrom": {"W23": 2.504, "W38": 2.508, "W35": 2.514}, "bond_angles_degrees": [83, 83, 84], "iao_charge": -0.15, "Se 3d shift, eV": {"HSE06": 0.15, "r²SCAN": 0.15, "PBEsol": 0.15}, "parts_of_PBEsol's_shift_eV": {"initial_state": 0.14, "final_state": 0.01}}], "with_the_defect": [{"charge": "0", "net_spin_moment_mu_B": 0, "Fermi levels at which our DFT code's HSE06 has it lowest of the charges that stayed at the defect, in eV over the valence edge of monolayer WSe₂ where that layer comes nearest, in a gap of 1.75 eV": [0.0, 1.75], "place": "1.4 Å into the amorphous HfO₂ from interface 1", "new_bonds_angstrom": {"Hf63–F211": 2.13, "Hf64–O194": 2.46, "Hf64–F211": 2.08}, "broken_bonds_angstrom": {"Hf80–O194": 3.27}, "atoms_with_a_hole": [{"atom": "F211", "which": "added", "place": "1.4 Å into the amorphous HfO₂ from interface 1", "bonds_angstrom": {"Hf64": 2.076, "Hf63": 2.131}, "bond_angles_degrees": [105], "iao_charge": -0.48, "F 1s binding energy from the valence edge of monolayer WSe₂, eV": {"HSE06": 684.7, "r²SCAN": 684.93, "PBEsol": 685.04}}, {"atom": "Hf64", "which": "bonded to the added F", "place": "3.0 Å into the amorphous HfO₂ from interface 1", "bonds_angstrom": {"O162": 2.05, "F211": 2.076, "O141": 2.126, "O159": 2.181, "O193": 2.208, "O101": 2.302, "O194": 2.458, "O109": 2.535}, "iao_charge": 1.64, "Hf 4f shift, eV": {"HSE06": 0.95, "r²SCAN": 0.89, "PBEsol": 0.83}, "parts_of_PBEsol's_shift_eV": {"initial_state": 0.88, "final_state": -0.05}, "change_eV": {"HSE06": 0.25, "r²SCAN": 0.24, "PBEsol": 0.22}, "parts_of_PBEsol's_change_eV": {"initial_state": 0.23, "final_state": -0.01}}, {"atom": "Hf63", "which": "bonded to the added F", "place": "2.3 Å into the amorphous HfO₂ from interface 1", "bonds_angstrom": {"O150": 1.969, "O143": 2.048, "F211": 2.131, "O136": 2.213, "O194": 2.228, "O101": 2.239, "O165": 2.253}, "iao_charge": 1.58, "Hf 4f shift, eV": {"HSE06": 0.22, "r²SCAN": 0.21, "PBEsol": 0.19}, "parts_of_PBEsol's_shift_eV": {"initial_state": 0.22, "final_state": -0.03}, "change_eV": {"HSE06": 0.15, "r²SCAN": 0.14, "PBEsol": 0.14}, "parts_of_PBEsol's_change_eV": {"initial_state": 0.12, "final_state": 0.02}}, {"atom": "Se24", "which": "3.1 Å from the defect's centre", "place": "1.6 Å into the monolayer WSe₂ from interface 1", "bonds_angstrom": {"W23": 2.514, "W38": 2.518, "W35": 2.522}, "bond_angles_degrees": [82, 82, 83], "iao_charge": -0.12, "Se 3d shift, eV": {"HSE06": -0.06, "r²SCAN": -0.06, "PBEsol": -0.05}, "parts_of_PBEsol's_shift_eV": {"initial_state": -0.05, "final_state": 0.0}, "change_eV": {"HSE06": -0.21, "r²SCAN": -0.21, "PBEsol": -0.21}, "parts_of_PBEsol's_change_eV": {"initial_state": -0.19, "final_state": -0.02}}], "near_atoms_angstrom": {"F211": [0.0, 0.0, 0.0], "Hf64": [0.5, 1.23, 1.6], "Hf63": [-1.16, -1.57, 0.87], "H203": [2.18, 0.74, -0.54], "O159": [2.11, 1.41, 0.14], "O101": [0.39, -0.94, 2.36], "O165": [-2.61, -0.18, -0.15], "O194": [-1.65, 0.18, 2.16], "O150": [-0.67, -2.78, -0.61], "O162": [-1.13, 2.43, 1.29], "Se24": [-0.76, 0.15, -3.02], "H206": [-3.27, -0.52, -0.76], "Hf86": [-3.13, 1.31, 1.19], "O136": [-0.37, -3.41, 1.81], "Se36": [2.53, 0.14, -3.04], "O109": [2.64, 0.77, 2.86], "O193": [1.88, 2.91, 1.96]}, "PBEsol's initial-state changes of the near atoms' lines, with no hole, eV": {"Hf64 4f": 0.23, "Hf63 4f": 0.12, "O159 1s": -0.05, "O101 1s": -0.04, "O165 1s": -0.04, "O194 1s": 0.07, "O150 1s": 0.06, "O162 1s": 0.04, "Se24 3d": -0.19, "Hf86 4f": -0.08, "O136 1s": -0.04, "Se36 3d": -0.05, "O109 1s": -0.06, "O193 1s": 0.0}}], "agreement_of_the_functionals_on_the_changes": {"margin": 0.1, "all methods": {"on_each_atom's_sign": {"agree": 3, "disagree": 0}, "on_each_pair's_order": {"agree": 2, "disagree": 0, "too_close_to_tell": 1}}, "r²SCAN against HSE06": {"on_each_atom's_sign": {"agree": 3, "disagree": 0}, "on_each_pair's_order": {"agree": 2, "disagree": 0, "too_close_to_tell": 1}, "mean_difference": -0.00667, "mean_absolute_difference_as_percent_of_the_mean_size": 3.3, "mean_absolute_difference_in_changes_between_atoms_as_percent_of_their_mean_size": 2.2}, "PBEsol against HSE06": {"on_each_atom's_sign": {"agree": 3, "disagree": 0}, "on_each_pair's_order": {"agree": 2, "disagree": 0, "too_close_to_tell": 1}, "mean_difference": -0.0133, "mean_absolute_difference_as_percent_of_the_mean_size": 6.6, "mean_absolute_difference_in_changes_between_atoms_as_percent_of_their_mean_size": 6.5}}, "median minutes for one hole on 32 CPUs, with each functional starting from the last one's orbitals": {"PBEsol": 10.6, "r²SCAN": 6.3, "HSE06": 47.7}, "run_times": ["single points of the ground state in VASP, in PBEsol, then r²SCAN, then HSE06, 2 runs (209 to 210 atoms): 2,914 to 3,666 s each on 32 vCPUs (AMD EPYC).", "single points with a core hole in VASP, in PBEsol, then r²SCAN, then HSE06, 11 runs (209 to 210 atoms): 2,464 to 5,839 s each on 32 vCPUs (AMD EPYC, Intel Xeon)."]}